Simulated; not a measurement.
{"formula": "NaSr2ReO6", "space_group": "P2_1/c", "property": "relaxed structure and formation energy", "method": {"name": "r²SCAN", "program": "dft", "known_error": "On oxides and halides in our tests, it missed measured formation enthalpies by 0.07 eV per atom and volumes by 1% on average. Its competing phases and elements may have used any of our builds. Put on one zero, their energies agreed within 0.13 meV per atom in nine of ten, but about one magnetic run in fifty ended in another state."}, "notes": ["A learned potential took the relaxation's first steps, and DFT finished it. No distortion of lower symmetry was looked for, except any that an order of spins or orbitals brings, so the crystal may be unstable against one.", "The values with spin–orbit coupling rest on a further run, with no atom moved. All the others leave it out.", "The hull is built from a list of measured and predicted phases of these elements, in the same method. Most of those were relaxed by a learned potential and then loosely by DFT, which in a few left the potential's cell as it was.", "In our tests the cohesive energies of 22 transition metals missed by 0.4 eV per atom on average, and a compound carries its elements' errors in proportion.", "A label such as O1 counts that element's sites, in the structure's order.", "The formation energy is relative to bcc Na, fcc Sr (ferromagnetic in r²SCAN, unlike the real metal; the moments lower that metal by about 8 meV per Sr atom), hcp Re and O₂ molecules.", "The gap in r²SCAN is typically 20 to 30% too narrow, by our tests."], "caution": "Some of these results are doubtful; see the notes after them.", "structure": {"cell": {"a": 5.687, "b": 5.869, "c": 9.858, "beta": 125.03}, "sites": [["Na", "2a", 0, 0, 0], ["Sr", "4e", 0.237, 0.0515, 0.7478], ["Re", "2d", 0.5, 0, 0.5], ["O", "4e", 0.1938, 0.1793, 0.4618], ["O", "4e", 0.2777, 0.7357, 0.4523], ["O", "4e", 0.3582, 0.0277, 0.276]], "relaxed_in": "r²SCAN", "before_relaxation": {"source": "a calculated one from the Alexandria database", "space_group": "P2_1/c", "cell": {"a": 5.748, "b": 5.996, "c": 9.961, "beta": 124.88}, "sites": [["Na", "2a", 0, 0, 0], ["Sr", "4e", 0.2335, 0.0569, 0.7468], ["Re", "2d", 0.5, 0, 0.5], ["O", "4e", 0.1894, 0.1757, 0.4594], ["O", "4e", 0.276, 0.7362, 0.4459], ["O", "4e", 0.3677, 0.0343, 0.277]]}}, "values": {"formation_energy_eV_per_atom": -2.527, "energy_above_hull_meV_per_atom": 0, "cohesive_energy_eV_per_atom": 5.45, "band_gap_eV": 2.61, "gap_is_direct": false, "least_direct_gap_eV": 2.71, "density_g_per_cm3": 5.92, "volume_Å3_per_atom": 13.47, "magnetic_order": "none", "formation_energy_with_spin_orbit_eV_per_atom": -2.52, "band_gap_with_spin_orbit_eV": 2.55, "least_direct_gap_with_spin_orbit_eV": 2.63, "dimensions_of_bonding": 3, "is_polar": false, "nearest_neighbours_Å": {"Re–O": 1.87, "Na–O": 2.28, "Sr–O": 2.49}, "neighbours": {"Na": "6 O (2 at 2.28, 2 at 2.32 and 2 at 2.34 Å) [NaO₆ octahedron]", "Sr": "8 O at 2.49 to 2.86 Å [1 more O at 3.29 Å]", "Re": "6 O (2 at 1.87 and 4 at 1.88 Å) [ReO₆ octahedron]", "O1": "1 Re at 1.88 Å, 1 Na at 2.32 Å and 3 Sr (1 at 2.51, 1 at 2.76 and 1 at 2.79 Å)", "O2": "1 Re at 1.88 Å, 1 Na at 2.34 Å and 3 Sr (1 at 2.53, 1 at 2.72 and 1 at 2.86 Å)", "O3": "1 Re at 1.87 Å, 1 Na at 2.28 Å and 2 Sr at 2.49 and 2.54 Å"}, "shortest_distances_of_other_pairs_Å": {"Na–Sr": 3.31, "Sr–Re": 3.33}, "lowest_mixture_of_other_formulas": [{"formula": "Sr5Re2O12", "space_group": "R-3c", "share_of_atoms": 0.76, "formation_energy_eV_per_atom": -2.682, "structure_is_from": "the Materials Project"}, {"formula": "Na5ReO6", "space_group": "C2/m", "share_of_atoms": 0.24, "formation_energy_eV_per_atom": -1.912, "structure_is_from": "the Materials Project"}], "energy_above_that_mixture_meV_per_atom": -30}, "notes_on_the_results": {"notes": ["Through its 6 O, Na shares faces with 2 Sr, edges with 4 Sr, and corners with 2 Sr and 6 Re. Through its 8 O, Sr shares faces with 1 Na and 1 Re, edges with 2 Na, 4 Sr and 2 Re, and corners with 1 Na, 6 Sr and 1 Re. Through its 6 O, Re shares faces with 2 Sr, edges with 4 Sr, and corners with 6 Na and 2 Sr.", "Learned potentials relaxed some other structures of this formula and put them higher, and DFT didn't calculate them, so one may still be lower. The nearest is in space group Fm-3m, and is estimated to lie about 50 meV per atom higher.", "The relaxed crystal is itself among the listed phases, one from Alexandria.", "No moments survive from a start with parallel spins.", "The band gap is indirect, from the zone-boundary point k = (0, 0.5, 0) to Γ. The least direct gap lies at Γ. Here k is in the reciprocal axes of the conventional cell."]}, "run_times": {"relaxation_and_ground_state": ["The learned potential PET-MAD, first guess at the structure, which DFT may not use (20 atoms): 9 s on 4 vCPUs (AMD EPYC).", "r²SCAN single point, 2 runs (20 atoms): 13 s (24 k-points) and 25 s (36 k-points, spin-polarised) on 4 vCPUs (Intel Xeon).", "r²SCAN single point (20 atoms, 150 k-points): 11 s on 16 vCPUs (Intel Xeon).", "r²SCAN relaxation (20 atoms, 36 k-points, 5 steps): 8 s on 16 vCPUs (Intel Xeon).", "r²SCAN single point with band energies, 2 runs (20 atoms, 36 k-points): 7 s (bands at 39 k-points) and 18 s (bands at 96 k-points) on 16 vCPUs (Intel Xeon).", "r²SCAN single point with band energies (20 atoms, 36 k-points, bands at 9 k-points): 14 s on 4 vCPUs (Intel Xeon).", "r²SCAN+SOC single point with band energies (20 atoms, 24 k-points, bands at 14 k-points): 16 s on 16 vCPUs (Intel Xeon).", "Together these used 20 vCPU-minutes."]}}